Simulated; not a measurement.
{"formula": "K2Ca(CO3)2", "space_group": "R-3m", "property": "relaxed structure and ground state", "method": {"name": "r²SCAN0", "program": "dft", "in_general": "The crystal is relaxed with density functional theory in a plane-wave PAW code, using r²SCAN0, a hybrid of r²SCAN with a quarter of exact exchange, with spin. DFT starts from a learned potential's guess (PET-MAD or PET-OMat) where that lies near the starting structure, and from the starting structure too where the guess goes far. A few collinear magnetic orders are tried wherever a moment survives, and the relaxation keeps the starting symmetry unless such an order lowers it. All this is at 0 K, for perfectly ordered crystals, without zero-point energy, spin–orbit coupling, a Hubbard U or long-range dispersion forces. Here r²SCAN relaxes each crystal first and searches its magnetic orders. r²SCAN0 then relaxes it again on a coarser k-mesh, and its energy is corrected to the usual mesh by the change that r²SCAN shows between the two. In HSE06, where we tested it, that leaves an error of about 2 meV per atom in an insulator, and up to 20 in a metal. Where both functionals give a crystal no moments and a gap of over 0.15 eV, and r²SCAN shows that the coarser mesh displaces its structure, that is corrected in the same way."}, "structure": {"cell": {"a": 5.352, "c": 18.009}, "sites": [["K", "6c", 0, 0, 0.2082], ["Ca", "3a", 0, 0, 0], ["C", "6c", 0, 0, 0.4125], ["O", "18h", 0.1378, 0.8622, 0.5871]], "relaxed_in": "r²SCAN0", "starting_structure": "a measured one from the Crystallography Open Database", "before_relaxation": {"space_group": "R-3m", "cell": {"a": 5.382, "c": 18.156}, "sites": [["K", "6c", 0, 0, 0.2093], ["Ca", "3a", 0, 0, 0], ["C", "6c", 0, 0, 0.4117], ["O", "18h", 0.1378, 0.8622, 0.5875]]}}, "values": {"volume_Å3_per_atom": 13.54, "density_g_per_cm3": 2.66, "formation_energy_eV_per_atom": -2.196, "band_gap_eV": 7.44, "least_direct_gap_eV": 7.44, "magnetic_order": "none"}, "measured": ["Measured at an unlisted temperature: a = 5.382 Å and c = 18.156 Å (Effenberger and Langhof, Acta Crystallographica C, 1984; COD 9016684). The relaxed volume is 1.9% smaller. In the measured cell, the relaxed fractional coordinates put every atom within 0.02 Å of its measured place."], "notes_on_the_results": {"notes": ["Relaxed K₂Ca(CO₃)₂: space group R-3m, 11 atoms in the primitive cell, 13.54 Å³ per atom, 2.66 g/cm³", "Neighbours: K has 9 O (6 at 2.81 and 3 at 2.94 Å), 4 C (3 at 3.20 and 1 at 3.68 Å) and 3 K at 3.43 Å [3 more C at 3.87 Å]. Ca has 6 O at 2.31 Å [CaO₆ octahedron, angles 86 to 94°]. C has 3 O at 1.28 Å and 4 K (3 at 3.20 and 1 at 3.68 Å). O has 1 C at 1.28 Å, 1 Ca at 2.31 Å and 3 K (2 at 2.81 and 1 at 2.94 Å). The shortest K–Ca distance is 3.75 Å.", "Formation energy: −2.196 eV per atom, from bcc K (space group Im-3m), fcc Ca (space group Fm-3m), graphite (space group P6_3/mmc) and O₂ molecules.", "Magnetism: no moments.", "r²SCAN had relaxed the crystal to 13.67 Å³ per atom.", "Band gap (r²SCAN0): 7.44 eV, direct, at Γ. On this structure r²SCAN's gap is 5.12 eV, and direct."]}, "run_times": {"this_calculation": ["r²SCAN single point, 4 runs (11 atoms): from 2 s (25 k-points) to 10 s (108 k-points, spin-polarised) on 4 vCPUs (AMD EPYC), summing to 24 s.", "r²SCAN relaxation (11 atoms, 108 k-points, 6 steps): 10 s on 4 vCPUs (AMD EPYC).", "r²SCAN0 relaxation (11 atoms, 25 k-points, 7 steps): 14 s on 16 vCPUs (AMD EPYC).", "r²SCAN single point with band energies, 2 runs (11 atoms, 108 k-points): 3 s (bands at 13 k-points) and 5 s (bands at 60 k-points) on 4 vCPUs (AMD EPYC).", "r²SCAN0 single point with band energies (11 atoms, 36 k-points, bands at 2 k-points): 7 s on 16 vCPUs (AMD EPYC).", "Together these used 8.4 vCPU-minutes."]}}